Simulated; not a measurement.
{"step": "CH3C(O)NCH2* → CH3C(O)NCH* + H*", "face": "Ni(111)", "about": "Part of a network of reactions for the thermal atomic layer deposition of Ni on itself. The slab was cut from the crystal at rev-vdW-DF2's lattice (a = 3.497 Å), and is 6.1 Å thick, with its lowest 50% of atoms held. It's a magnet in rev-vdW-DF2, with up to 0.7 μB on an atom, and the learned potentials that proposed its structures take no spin. In rev-vdW-DF2's tests of this slab with Cl, CO and an adatom, a finer k-mesh than the energies' moved an energy of adsorption by up to 0.01 eV (0.8%), a wider cell (where the site was the same) by 0.007 eV (0.4%), and more held layers by 0.01 eV (0.6%), where the percentages are of those energies' mean size. r²SCAN+rVV10 makes the clean slab a stronger magnet than rev-vdW-DF2 does (0.81 μB an atom against 0.65), and can stand apart on it: counted from CH₄ and H₂, it puts a C atom 0.48 eV higher, against at most 0.13 on the pure metals without spin.", "method": "Plane-wave PAW DFT in our DFT code. rev-vdW-DF2 made the structures and vibrations, from starts that learned potentials proposed, and r²SCAN+rVV10, optB88-vdW and RPBE are single points on those structures. optB88-vdW is close kin to rev-vdW-DF2, so their agreement shows little, and RPBE has no dispersion, so it binds large fragments too weakly. A star marks what is adsorbed. Each fragment is alone in its cell on a clean face, where a film that grows is crowded and rough. Energies are electronic, with no zero-point energy unless they say so. The slab is Ni64, with its lowest 32 atoms held, in a cell of 0.85 nm² by 22.5 Å, with a dipole correction. Its k-mesh is 2×2 shifted for structures and 3×3 shifted for energies, which are extrapolated from a Gaussian smearing of 0.2 eV. Each energy had a search for lower electronic states. rev-vdW-DF2's also tested for a magnet, and the other methods have spin only where it found one. Wavenumbers are with the slab held still, so by the reduced mass the stretch of a bond to one of its atoms is too low, by up to about half where that atom is much the lighter. Reactants and products are each at their lowest found, and apart, from runs that aren't among those timed here. Free molecules and solids were relaxed in rev-vdW-DF2 too, in cells and meshes of their own, and each method has one cutoff for them and the slab. Atoms count as bonded within 1.22 times the sum of their covalent radii plus 0.1 Å, and hollows of different stacking aren't told apart.", "search": "The learned potential PET-MAD began 18 scans and 40 guesses with the bonds half made, and refined the lowest, which it also tried at 24 other places. Another learned potential climbed from 32 copies of the lowest tops. DFT tried 3 of the lowest paths, and a lower one may exist. Moves between sites and conformers are taken to be faster than the step. One calculator jumped between all these structures, which is the likely cause of any warning on its trajectory's energy.", "known_errors": ["Against 15 barriers of small molecules on Ru, Rh, Ir and NiAl, derived from measurements (three are those of functionals that match molecular beams, one of them RPBE), the mean absolute error was 0.41 eV (46% of the mean size) in rev-vdW-DF2, 0.50 (55%) in r²SCAN+rVV10, 0.35 (39%) in optB88-vdW and 0.16 (18%) in RPBE. On average rev-vdW-DF2 put the 7 from the gas 0.56 eV (77%) too low, the 5 splittings on the surface 0.29 eV (31%) too low and the 3 recombinations 0.28 eV (22%) too high. In rev-vdW-DF2, 29 differences between them of over 0.2 eV (0.87 on average) were 58% off, and 86% had the right sign. So rev-vdW-DF2 missed our pass mark (0.2 eV and 25%, with differences under 50% off and 85% right in sign). RPBE met it. Trends between faces are barely tested. No measured case had a halogen, a precursor or a large ligand, or was on Mo or a silicide.", "A random 162 steps were searched again on PET-MAD alone, about three times as hard and from another seed. In rev-vdW-DF2 its top was over 0.1 eV lower (about 14% of a typical barrier) in 24, and that much higher in 11. Only 10 of the lower ones were converged saddles that lead to the products, and those were at most 0.5 eV lower.", "As a test of the program alone, VASP made r²SCAN+rVV10 single points on the same structures for 1099 steps of smaller fragments without spin. Its barriers differed from our DFT code's by a mean 0.004 eV (0.6% of their mean size), and by at most 0.03."], "outcome": "The top is a saddle that was converged on DFT's forces, with a negative curvature along its mode. DFT relaxations from its two sides gave the structures before and after it. Those could stop at 0.05 eV/Å, so either may be a shelf and no true minimum.", "top_above_the_reactants_eV": {"rev-vdW-DF2": 0.68, "r²SCAN+rVV10": 0.71, "optB88-vdW": 0.79, "RPBE": 0.8, "range": "0.12 eV, 16% of their mean size (0.11 eV without RPBE)"}, "top_above_the_free_molecule_eV": {"rev-vdW-DF2": -1.5, "r²SCAN+rVV10": -1.94, "optB88-vdW": -1.39, "RPBE": -0.07, "range": "1.87 eV, 153% of their mean size (0.55 eV without RPBE)", "signs": "agree"}, "reaction_energy_eV": {"rev-vdW-DF2": 0.06, "r²SCAN+rVV10": 0.1, "optB88-vdW": 0.15, "RPBE": 0.19, "range": "0.13 eV, 104% of their mean size (0.09 eV without RPBE)", "signs": "agree"}, "rates": {"about": "By transition-state theory, at kT/h over the highest in free energy of the top and the two sides, with no tunnelling, diffusion or count of equivalent paths. Where two fragments meet, a constant is per site, and is to be multiplied by both coverages. The adsorbate's atoms vibrate harmonically on a rigid slab, with imaginary modes and those under 50 cm⁻¹ raised to that, which understates the entropy of what is loosely bound.", "°C": [200, 300, 400], "forward": {"rev-vdW-DF2_zero_point_change_to_the_top_eV": -0.16, "rev-vdW-DF2_prefactor_over_the_top_at_300_°C_per_s": "1.0e+13", "log10_rate_constant_per_s": {"rev-vdW-DF2": [7.3, 8.4, 9.1], "r²SCAN+rVV10": [7.1, 8.2, 8.9], "optB88-vdW": [6.1, 7.4, 8.3], "RPBE": [6.1, 7.3, 8.2], "range": [1.2, 1.1, 0.9], "range_without_RPBE": [1.2, 1.0, 0.8]}}, "backward": {"rev-vdW-DF2_zero_point_change_to_the_top_eV": -0.02, "rev-vdW-DF2_prefactor_over_the_top_at_300_°C_per_s": "9.6e+12", "log10_rate_constant_per_s": {"rev-vdW-DF2": [6.5, 7.7, 8.5], "r²SCAN+rVV10": [6.7, 7.9, 8.7], "optB88-vdW": [6.3, 7.5, 8.4], "RPBE": [6.6, 7.8, 8.6], "range": [0.4, 0.4, 0.3], "range_without_RPBE": [0.4, 0.4, 0.3]}}, "from_the_gas": {"about": "Of an ideal gas that is trapped at every collision, and then either leaves or takes this step, on 15 sites a nm².", "collisions_per_site_and_s_at_10_Pa": [9600.0, 8700.0, 8000.0], "log10_chance_per_collision": {"rev-vdW-DF2": [0.0, 0.0, 0.0], "r²SCAN+rVV10": [0.0, 0.0, 0.0], "optB88-vdW": [0.0, 0.0, 0.0], "RPBE": [-4.4, -4.6, -4.7], "range": [4.4, 4.6, 4.7], "range_without_RPBE": [0.0, 0.0, 0.0]}}}, "in_rev-vdW-DF2": {"apart": {"CH3C(O)NCH2*": "C to 1 Ni; N to 2 Ni; O to 1 Ni", "CH3C(O)NCH*": "C to 2 Ni; N to 2 Ni; O to 1 Ni", "H*": "H to 3 Ni"}, "along_the_path": {"before": {"eV_against_the_top_on_the_structures_mesh": -0.68, "parting_C1–H3_Å": 1.1, "bonded": "C to 1 Ni; N to 2 Ni; O to 1 Ni"}, "top": {"eV_against_the_top_on_the_structures_mesh": 0.0, "parting_C1–H3_Å": 1.64, "bonded": "C to 2 Ni; H to 1 Ni; N to 2 Ni; O to 1 Ni"}, "after": {"eV_against_the_top_on_the_structures_mesh": -0.56, "parting_C1–H3_Å": 2.7, "bonded": "C to 2 Ni; H to 3 Ni; N to 2 Ni; O to 1 Ni"}}, "at_the_top": {"bonds_to_the_slab_Å": {"C1–Ni(s)": [1.87, 2.02], "H3–Ni(s)": [1.51], "N4–Ni(s)": [1.96, 2.0], "O10–Ni(s)": [2.03]}, "own_bonds_Å": {"C1–N4": 1.39, "N4–C5": 1.38, "C5–C6": 1.5, "C5–O10": 1.25}, "bader_charge_e": -0.67, "bader_charges_e": {"C1": 0.16, "N4": -1.15, "C5": 1.26, "C6": 0.02, "O10": -1.1}, "work_function_eV": {"clean": 5.33, "with_it": 4.06}, "d_band_centre_of_the_bonded_atoms_when_clean_eV": -1.46, "moment_of_the_cell_μB": {"clean": 41.45, "with_it": 40.47}, "largest_move_of_a_slab_atom_Å": 0.15, "wavenumbers_cm-1": "861i 58 113 136 146 202 237 259 293 472 513 536 600 643 800 858 977 1004 1164 1180 1278 1344 1410 1425 1517 1802 2943 2998 3010 3065", "structure_Å": "C1 0.00 0.00 1.54; H2 0.05 -0.68 2.40; H3 -1.60 0.35 1.47; N4 0.73 1.18 1.57; C5 1.65 1.56 2.52; C6 1.51 1.12 3.94; H7 1.84 0.07 4.02; H8 2.14 1.74 4.58; H9 0.46 1.17 4.27; O10 2.61 2.28 2.14; Ni(s) -1.15 0.04 0.06; Ni(s) 1.40 0.05 0.07; Ni(s) 0.17 2.28 0.04; Ni(s) 2.72 2.30 0.11"}}, "notes": ["No barrier was sought between the gas and its adsorbed state."], "run_times": ["a search for a fragment's poses with the learned potential PET-MAD (74 atoms): 516 s on 16 vCPUs (Intel Xeon).", "a search for a step's saddles with the learned potential PET-MAD (74 atoms): 1,787 s on 16 vCPUs (Intel Xeon).", "rev-vdW-DF2 search for a saddle and its ends in our DFT code, with the learned potential PET-MAD choosing the steps (74 atoms): 1,347 s on 16 vCPUs (Intel Xeon).", "rev-vdW-DF2 relaxation of a slab in our DFT code (64 atoms): 78 s on 16 vCPUs (AMD EPYC).", "rev-vdW-DF2 single point on a slab in our DFT code, with a search for lower electronic states, 3 runs (64 to 74 atoms): 145 to 168 s each on 16 vCPUs (AMD EPYC, Intel Xeon).", "r²SCAN+rVV10 single point on a slab in our DFT code, with a search for lower electronic states, 2 runs (64 to 74 atoms): 451 to 550 s each on 16 vCPUs (AMD EPYC, Intel Xeon).", "optB88-vdW single point on a slab in our DFT code, with a search for lower electronic states, 2 runs (64 to 74 atoms): 158 to 391 s each on 16 vCPUs (AMD EPYC, Intel Xeon).", "RPBE single point on a slab in our DFT code, with a search for lower electronic states, 2 runs (64 to 74 atoms): 126 to 316 s each on 16 vCPUs (AMD EPYC, Intel Xeon).", "searches for saddles and their ends with a learned potential, and not DFT (74 atoms): 22 s on one shared H100.", "rev-vdW-DF2 force constants of an adsorbate by finite differences in our DFT code, 2 runs (74 atoms): 1,208 to 1,236 s each on 16 vCPUs (AMD EPYC, Intel Xeon)."]}